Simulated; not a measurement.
{"guest": "Hf", "face": "CoSi₂(111)", "about": "Hf in place of Co, from the face inwards. That bears on whether it gathers at the face of a growing film of CoSi2, or is buried in it. The face was cut from the crystal with a = 5.35 Å, with Si outermost. ", "method": "Plane-wave PAW DFT in VASP 6.6.1, with its usual datasets at 450 eV. rev-vdW-DF2 made the structures, from the proposals of the learned potential PET-MAD. RPBE, BEEF-vdW and r²SCAN+rVV10 are single points on those, with all lengths scaled to each one's own lattice. The face is an ideal one, in a small cell with no other defect, and energies are electronic unless they say otherwise. The slab is Co16Si32, 10.7 Å thick with its lowest 12 atoms held, in a cell of 0.50 nm² by 24.3 Å. Its k-mesh is 3×3 for structures and 5×5 for energies, which are extrapolated from a Gaussian smearing of 0.2 eV, and have a dipole correction. The slab's runs have no spin, and each state was tested for a magnet from one start in rev-vdW-DF2. Against rev-vdW-DF2's, lengths are +0.7% in RPBE, +0.2% in BEEF-vdW, -0.7% in r²SCAN+rVV10. The guest is counted from solid Hf, and the atom that it replaces from ferromagnetic solid Co, which needn't be in equilibrium with this compound.", "search": "One Co atom was replaced in each of 2 of its planes. At each site, PET-MAD relaxed 32 starts up to 1.5 Å off the site, and DFT the lowest one or two that stayed within 2.4 Å of it and left the other atoms on theirs. Any structure in which whole planes of the film had slid was set aside, even if lower, since these values are for the unfaulted film. The guest may be lower between the atoms, on top of the face, or where a neighbour has filled the site, none of which is sought here, and nor is any barrier.", "known_errors": ["Our check against measurements, mostly quoted ones, had only lone atoms in pure metals, with no halogen and only two on a lattice site. It added the interstitials' zero-point energies. For the deepest H's energy against the enthalpy of solution in the bulk, in 14 cases (H), rev-vdW-DF2 was off by a mean 0.11 eV (24% of their mean size), and by 21% in the changes between them, which met our mark. The first figure is 42% in RPBE, 52% in BEEF-vdW and 23% in r²SCAN+rVV10. For the face's state against the deepest, beside the enthalpy of segregation, in 15 cases (C, S, Si and H), rev-vdW-DF2 was off by a mean 0.29 eV (23% of their mean size), and by 56% in the changes between them, which missed our mark. The first figure is 25% in RPBE, 25% in BEEF-vdW and 30% in r²SCAN+rVV10. Those on a lattice site were off by 0.70 eV (50%) and 0.75 eV (79%), against measurements that we had marked beforehand as weak.", "In random samples, the differences between a case's states and tops moved by a mean 0.01 eV (1% of their mean size) and at most 0.10 eV, in 174 cases, with two more k-points each way in rev-vdW-DF2. Lone atoms' formation energies then moved by a mean 0.01 eV (1% of their mean size) and at most 0.14 eV, in 171 cases. The Bader charges' grid wasn't tested.", "Our DFT code, a second code with its own datasets, differed on the energies between states and tops by a mean 0.02 eV (1% of their mean size) and at most 0.14 eV, in 122 cases, and in r²SCAN+rVV10 by a mean 0.02 eV (1% of their mean size) and at most 0.15 eV, in 122 cases. It didn't repeat the formation energies.", "On lattice sites, a larger slab moved those differences in rev-vdW-DF2 by a mean 0.11 eV (13% of their mean size) and at most 0.53 eV, in 18 cases, and the formation energies by a mean 0.09 eV (5% of their mean size) and at most 0.59 eV, in 20 cases.", "Between the atoms, a larger slab moved those differences in rev-vdW-DF2 by a mean 0.08 eV (4% of their mean size) and at most 0.37 eV, in 9 cases, and the formation energies by a mean 0.05 eV (4% of their mean size) and at most 0.20 eV, in 9 cases.", "With three times the starts, on the same potential, 1 of 119 states and 1 of 15 tops were new or over 0.05 eV lower."], "sites": [{"site_under_the_outermost_atoms_Å": 0.7, "the_guest_lies": "in the site", "formation_energy_eV": {"rev-vdW-DF2": 1.04, "RPBE": 0.98, "BEEF-vdW": 0.92, "r²SCAN+rVV10": 0.97, "range": "0.12 eV, 12% of their mean size", "signs": "agree"}, "energy_over_that_at_3.8_Å_eV": {"rev-vdW-DF2": -1.0, "RPBE": -0.88, "BEEF-vdW": -0.96, "r²SCAN+rVV10": -0.92, "range": "0.12 eV, 13% of their mean size", "signs": "agree"}, "in_rev-vdW-DF2": {"move_off_the_site_Å": 0.61, "height_over_the_clean_face's_outermost_atoms_Å": -0.07, "nearest_neighbours_Å": {"Si": [2.65, 2.65, 2.65, 2.69, 2.69, 2.69, 2.82]}, "bader_charge_e": 1.29, "largest_move_of_a_film_atom_Å": 0.66, "it_and_its_neighbours_Å": "Hf 0.00 0.00 -0.07; Si 2.04 -1.67 0.28; Si 0.42 2.60 0.28; Si -2.46 -0.93 0.28; Si 1.77 1.46 -1.46; Si -2.16 0.80 -1.46; Si 0.38 -2.27 -1.46; Si 0.00 0.00 -2.89"}}, {"site_under_the_outermost_atoms_Å": 3.8, "the_guest_lies": "beside or over the vacancy, rather than in it", "formation_energy_eV": {"rev-vdW-DF2": 2.04, "RPBE": 1.86, "BEEF-vdW": 1.88, "r²SCAN+rVV10": 1.89, "range": "0.18 eV, 9% of their mean size", "signs": "agree"}, "in_rev-vdW-DF2": {"move_off_the_site_Å": 0.84, "height_over_the_clean_face's_outermost_atoms_Å": -2.94, "nearest_neighbours_Å": {"Si": [2.54, 2.54, 2.54, 2.69, 2.75, 2.75, 2.76, 2.97]}, "bader_charge_e": 1.24, "largest_move_of_a_film_atom_Å": 1.2, "it_and_its_neighbours_Å": "Hf 0.00 0.00 -2.94; Si -2.33 -1.01 -2.93; Si 0.28 2.52 -2.92; Si 2.04 -1.51 -2.92; Si 0.00 0.00 -0.26; Si 0.27 -2.23 -4.54; Si 1.80 1.35 -4.54; Si -2.06 0.88 -4.54; Si 0.00 0.00 -5.91"}}], "doubts": ["Some of these results are doubtful; see the notes after them."], "notes_on_the_results": {"doubts": ["The state at 3.8 Å has one of the film's atoms 1.2 Å off its site, so its energy includes that rearrangement."]}, "run_times": ["rev-vdW-DF2 single points on a crystal at several volumes in VASP, 3 runs (2 to 3 atoms): 280 to 432 s each on 16 vCPUs (AMD EPYC, Intel Xeon).", "RPBE single points on a crystal at several volumes in VASP, 3 runs (2 to 3 atoms): 37 to 76 s each on 16 vCPUs (AMD EPYC).", "BEEF-vdW single points on a crystal at several volumes in VASP, 3 runs (2 to 3 atoms): 399 to 448 s each on 16 vCPUs (AMD EPYC).", "r²SCAN+rVV10 single points on a crystal at several volumes in VASP, 3 runs (2 to 3 atoms): 148 to 334 s each on 16 vCPUs (AMD EPYC, Intel Xeon).", "a search with the learned potential PET-MAD, 3 runs (48 atoms): 49 to 113 s each on 16 vCPUs (AMD EPYC).", "rev-vdW-DF2 relaxation of a slab in VASP, with the learned potential PET-MAD choosing the steps, 6 runs (48 atoms): 300 to 668 s each on 16 vCPUs (AMD EPYC).", "rev-vdW-DF2 single point on a slab in VASP, with Bader's charges by critic2, 3 runs (48 atoms): 334 to 617 s each on 16 vCPUs (AMD EPYC, Intel Xeon).", "RPBE, BEEF-vdW and r²SCAN+rVV10 single points on a slab in VASP, 3 runs (48 atoms): 1,372 to 1,700 s each on 16 vCPUs (AMD EPYC, Intel Xeon).", "rev-vdW-DF2 test for spin in VASP, 3 runs (48 atoms): 543 to 657 s each on 16 vCPUs (AMD EPYC, Intel Xeon)."]}